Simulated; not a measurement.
{"title": "The residual resistivity of Al3Sc (L12) with F between the sites, 2.9 for each 100 of all its sites", "composition, at.%": {"Sc": 24.3, "Al": 72.9, "F": 2.8}, "the perfect crystal": "Al3Sc (L12), Pm-3m (221)", "series": ["The residual resistivity of Al3Sc (L12) with F between the sites", "The residual resistivity of Al3Sc (L12) with defects, about 3 for each 100 of all the crystal's sites", "The residual resistivity of conductors with F between the sites, about 3 for each 100 of all the crystal's sites"], "method": "The Kubo–Greenwood formula, summed by our own script on the levels and velocities of plane-wave PAW DFT in VASP 6.6.1, in r²SCAN, PBEsol and LDA, all on structures that PBEsol relaxed at 520 eV on 2×2×2 k-points. Each method has one self-consistent run on each cell, on 8 other inequivalent k-points, at 400 eV, with a Gaussian smearing of 0.1 eV and the PBE PAW datasets F, Al and Sc_sv. The runs have no spin, and no moments were tried. A periodic cell conducts perfectly by itself, so each one's conductivity, as a mean over directions, was summed with an added scattering rate η of 0.1 to 0.5 eV (a Lorentzian's half width), and fitted to 1/(ρ + aη) + cη. The result is the cells' mean ρ, and the extrapolation is our own. The atoms are at rest, so it leaves out phonons, as well as grain boundaries, surfaces, spin–orbit coupling and localisation beyond the cell.", "structures found by": "Three supercells of different shapes each had 52 Sc and 156 Al sites. In each, 6 F atoms were put at random, but at least 2.45 Å apart, on images of one place. That place is the lowest that the learned potential PET-MAD found for a lone one, by relaxing it from 5 holes and points between neighbours. Each cell was shaken and relaxed on PET-MAD, and PBEsol then relaxed its atoms and its cell. The disorder is frozen in, and wasn't annealed. We didn't calculate whether the crystal would hold so much, or would hold it in this form, so a real film may instead have other defects, clusters or a second phase.", "our tests": "We compared about 680 of our results with about 3 defects for each 100 sites, in PBEsol, with the dilute limit by another method and program, which they needn't match exactly. In hosts with ample carriers, about 530 defects with no spin gave a median of 0.99 times that limit, with four fifths between 0.78 and 1.22 times, and all between 0.3 and 2.5. Another 70 weak scatterers, whose limit is under 5 µΩ·cm, gave 0.8 to 2.3 times, and 34 that were run with spin 0.2 to 1.9. In semimetals and other hosts with few carriers, 46 gave 0.1 to 3.3 times. That leaves out the cases that we call unresolved and ten whose guests lay in another place, and no larger amount was compared. The functionals share these errors, so their spread is no bound on them.", "lab check": "This method narrowly passed its lab check on crystals. r²SCAN (or PBEsol, for three with moments) was off by a factor of 1.32 on average, where our limit for passing is 1.35, against the measured residual resistivities of 21 crystals with 2 to 26% of vacancies or solutes. It gave 0.6 to 1.3 times the measured value, but 3.5 times for one nitride whose perfect crystal is unstable. It put in the right order all ten pairs that differ only in amount, and whose measured values differ by over 20%. None had interstitials or exchanged atoms, and none was of NiAl, TiN, Ru, Mo, Rh or Ir.", "results": {"r²SCAN": {"the same from each cell alone, µΩ·cm": [44.1, 34.8, 31.2], "the same from η of 0.2 to 0.6 eV, µΩ·cm": 39.3, "the same for the perfect crystal, which should give zero, µΩ·cm": 0.2, "states at the Fermi level, per eV and atom": 0.31, "the perfect crystal's states there": 0.29}, "PBEsol": {"the same from each cell alone, µΩ·cm": [43.2, 33.8, 30.8], "the same from η of 0.2 to 0.6 eV, µΩ·cm": 38.8, "the same for the perfect crystal, which should give zero, µΩ·cm": 0.3, "states at the Fermi level, per eV and atom": 0.34, "the perfect crystal's states there": 0.31}, "LDA": {"the same from each cell alone, µΩ·cm": [43.4, 34.1, 31.0], "the same from η of 0.2 to 0.6 eV, µΩ·cm": 39.0, "the same for the perfect crystal, which should give zero, µΩ·cm": 0.3, "states at the Fermi level, per eV and atom": 0.34, "the perfect crystal's states there": 0.31}}, "the methods' range, as % of their mean": 2, "the resistivity over the number of defects for each 100 of all the sites, µΩ·cm": {"r²SCAN": 13, "PBEsol": 12, "LDA": 13}, "each element's rough share of the states at the Fermi level within the atoms' spheres, in r²SCAN, %": {"Sc": 69, "Al": 30, "F": 1}, "the relaxed cells, in PBEsol": {"density, g/cm³": 3.07, "the perfect crystal's density, g/cm³": 3.08, "swelling over the perfect crystal with as many sites, % by volume (unsure by 0.5 points or more)": 2.1, "a guest's mean number of host atoms within 1.25 times its distance from the second nearest": {"Al": 2.0}, "the largest principal strain of any cell against the perfect crystal, at equal volumes, % (unsure by up to 2 points)": 0.2, "rms move of the atoms from their sites, Å": 0.1, "shortest and typical distance from an atom of the first element to the nearest of the second, Å": {"F–F": [3.97, 6.14], "F–Sc": [2.32, 2.36], "F–Al": [1.84, 1.85], "Sc–Sc": [4.01, 4.06], "Sc–Al": [2.73, 2.84], "Al–Al": [2.6, 2.83]}}, "the first cell": {"vectors, Å": [[-0.012, 8.198, -12.302], [-0.004, 12.33, 8.223], [16.412, -0.011, 0.008]], "atoms, Å": [["F", 3.31, 14.4, 0.82], ["F", 6.15, 11.54, 4.9], ["F", 13.08, 17.22, -1.99], ["F", 9.01, 9.01, -2.08], ["F", 10.26, 13.12, -9.01], ["F", 14.31, 7.37, -3.26], ["Al", -0.01, 10.25, -10.25], ["Al", 2.03, 8.2, -10.24], ["Al", 2.05, 2.06, 0.02], ["Al", 0.11, 6.1, -2.0], ["Al", 2.06, 4.09, -2.03], ["Al", 2.04, 6.17, -4.08], ["Al", 0.0, 6.15, 2.06], ["Al", 2.05, 4.1, 2.07], ["Al", 2.06, 6.14, 0.02], ["Al", 0.01, 10.25, -6.15], ["Al", 2.04, 8.21, -6.15], ["Al", 2.04, 10.26, -8.19], ["Al", 0.01, 10.27, -2.05], ["Al", 2.04, 8.22, -2.04], ["Al", 2.05, 10.26, -4.11], ["Al", 0.0, 10.26, 2.08], ["Al", 2.04, 8.21, 2.07], ["Al", 2.04, 10.26, 0.0], ["Al", 0.01, 10.28, 6.16], ["Al", 2.03, 16.39, -6.14], ["Al", 2.03, 10.25, 4.13], ["Al", 16.4, 14.34, -6.15], ["Al", 2.04, 12.32, -6.16], ["Al", 2.04, 6.15, 4.1], ["Al", -0.01, 14.28, -2.12], ["Al", 2.06, 12.29, -2.05], ["Al", 2.04, 14.36, -4.11], ["Al", 0.04, 14.36, 2.05], ["Al", 2.01, 12.22, 2.12], ["Al", 1.8, 14.35, -0.23], ["Al", 0.01, 2.05, -2.06], ["Al", 2.04, 12.34, 6.18], ["Al", 2.07, 14.37, 4.09], ["Al", 16.36, 18.45, -2.03], ["Al", 2.04, 16.44, -2.04], ["Al", 2.02, 18.47, -4.07], ["Al", 0.02, 6.18, -6.14], ["Al", 2.02, 4.21, -6.1], ["Al", 2.04, 6.16, -8.22], ["Al", 4.07, 10.26, -10.22], ["Al", 6.13, 8.19, -10.23], ["Al", 6.14, 2.1, 0.12], ["Al", 4.09, 6.17, -2.04], ["Al", 6.16, 4.11, -2.03], ["Al", 6.15, 6.17, -4.1], ["Al", 4.08, 6.15, 2.06], ["Al", 6.13, 4.13, 2.07], ["Al", 6.14, 6.16, -0.01], ["Al", 4.09, 10.26, -6.15], ["Al", 6.13, 8.2, -6.14], ["Al", 6.13, 10.25, -8.19], ["Al", 4.11, 10.27, -2.05], ["Al", 6.11, 8.2, -2.05], ["Al", 6.13, 10.26, -4.1], ["Al", 4.08, 10.26, 2.06], ["Al", 6.13, 8.12, 1.99], ["Al", 6.14, 10.26, 0.01], ["Al", 3.99, 10.22, 6.23], ["Al", 6.13, 16.47, -6.15], ["Al", 6.14, 10.01, 3.87], ["Al", 4.09, 14.37, -6.15], ["Al", 6.13, 12.3, -6.14], ["Al", 6.13, 14.36, -8.17], ["Al", 4.07, 14.39, -2.08], ["Al", 6.07, 12.41, -2.04], ["Al", 6.12, 14.38, -4.1], ["Al", 4.34, 14.36, 2.36], ["Al", 6.15, 12.31, 2.03], ["Al", 6.18, 14.38, 0.03], ["Al", 4.09, 2.05, -2.04], ["Al", 6.14, 12.57, 6.44], ["Al", 6.21, 14.43, 4.23], ["Al", 4.1, 18.48, -2.03], ["Al", 6.13, 16.45, -2.03], ["Al", 6.13, 18.49, -4.1], ["Al", 4.1, 6.16, -6.14], ["Al", 6.15, 4.11, -6.14], ["Al", 6.14, 6.15, -8.2], ["Al", 8.16, 10.25, -10.22], ["Al", 10.19, 8.31, -10.24], ["Al", 10.26, 1.99, -0.11], ["Al", 8.21, 6.11, -2.04], ["Al", 10.25, 4.1, -2.04], ["Al", 10.25, 6.14, -4.1], ["Al", 8.1, 6.19, 2.02], ["Al", 10.26, 3.81, 1.82], ["Al", 10.26, 6.12, 0.06], ["Al", 8.16, 10.27, -6.15], ["Al", 10.24, 8.2, -6.15], ["Al", 10.23, 10.23, -8.16], ["Al", 7.94, 10.51, -2.04], ["Al", 10.52, 7.95, -2.03], ["Al", 10.29, 10.31, -4.21], ["Al", 8.22, 10.26, 2.07], ["Al", 10.27, 8.17, 2.1], ["Al", 10.3, 10.31, 0.13], ["Al", 8.28, 10.23, 6.23], ["Al", 10.26, 16.5, -6.05], ["Al", 10.26, 10.26, 4.11], ["Al", 8.17, 14.38, -6.13], ["Al", 10.25, 12.33, -6.11], ["Al", 10.25, 14.61, -7.92], ["Al", 8.2, 14.38, -2.02], ["Al", 10.23, 12.29, -2.03], ["Al", 10.25, 14.37, -4.08], ["Al", 8.21, 14.37, 2.09], ["Al", 10.26, 12.33, 2.09], ["Al", 10.25, 14.36, 0.03], ["Al", 8.22, 2.04, -2.04], ["Al", 10.26, 12.29, 6.17], ["Al", 10.25, 14.37, 4.14], ["Al", 8.18, 18.48, -2.02], ["Al", 10.2, 16.42, -2.02], ["Al", 10.24, 18.47, -4.05], ["Al", 8.19, 6.15, -6.14], ["Al", 10.24, 16.41, 2.07], ["Al", 10.23, 6.14, -8.2], ["Al", 12.33, 10.24, -10.24], ["Al", 14.34, 8.15, -10.25], ["Al", 14.38, 2.03, 0.0], ["Al", 12.31, 6.01, -1.99], ["Al", 14.39, 4.1, -2.06], ["Al", 14.36, 5.89, -4.37], ["Al", 12.43, 6.19, 2.02], ["Al", 14.38, 4.1, 2.06], ["Al", 14.39, 6.16, -0.02], ["Al", 12.31, 10.27, -6.16], ["Al", 14.37, 8.22, -6.17], ["Al", 14.36, 10.24, -8.2], ["Al", 12.26, 10.24, -2.03], ["Al", 14.36, 8.48, -1.79], ["Al", 14.35, 10.29, -4.08], ["Al", 12.31, 10.27, 2.1], ["Al", 14.38, 8.21, 2.08], ["Al", 14.35, 10.31, 0.13], ["Al", 12.32, 10.28, 6.18], ["Al", 14.36, 16.41, -6.13], ["Al", 14.37, 10.27, 4.13], ["Al", 12.31, 14.36, -6.13], ["Al", 14.35, 12.28, -6.15], ["Al", 14.36, 14.35, -8.18], ["Al", 12.28, 14.32, -2.03], ["Al", 14.34, 12.28, -2.04], ["Al", 14.34, 14.35, -4.1], ["Al", 12.29, 14.35, 2.07], ["Al", 14.36, 12.33, 2.1], ["Al", 14.35, 14.34, 0.01], ["Al", 12.33, 2.04, -2.06], ["Al", 14.37, 12.33, 6.17], ["Al", 14.37, 14.36, 4.12], ["Al", 12.04, 18.74, -2.02], ["Al", 14.6, 16.18, -2.04], ["Al", 14.4, 18.52, -4.17], ["Al", 12.28, 6.14, -6.16], ["Al", 14.36, 16.3, 2.02], ["Al", 14.41, 6.19, -8.08], ["Sc", 0.01, 0.01, 0.0], ["Sc", 0.02, 4.08, -4.1], ["Sc", 0.01, 4.09, 0.01], ["Sc", 0.01, 8.22, -8.21], ["Sc", 0.03, 8.23, -4.09], ["Sc", 0.03, 8.22, 0.03], ["Sc", 0.0, 8.2, 4.12], ["Sc", 16.4, 12.29, -8.19], ["Sc", -0.01, 12.3, -4.12], ["Sc", 16.4, 12.28, 0.03], ["Sc", 0.0, 12.33, 4.12], ["Sc", 0.0, 16.41, -4.12], ["Sc", 0.0, 16.44, 0.03], ["Sc", 4.06, 8.2, -12.27], ["Sc", 4.1, 4.14, -4.07], ["Sc", 4.1, 4.11, 0.02], ["Sc", 4.09, 8.2, -8.19], ["Sc", 4.07, 8.21, -4.09], ["Sc", 4.06, 8.22, 0.0], ["Sc", 4.07, 8.19, 4.11], ["Sc", 4.09, 12.31, -8.19], ["Sc", 4.08, 12.32, -4.12], ["Sc", 4.08, 12.28, 0.0], ["Sc", 4.06, 12.29, 4.15], ["Sc", 4.08, 16.42, -4.09], ["Sc", 4.1, 16.48, 0.01], ["Sc", 8.19, 8.2, -12.27], ["Sc", 8.22, 4.11, -4.1], ["Sc", 8.18, 4.09, 0.01], ["Sc", 8.17, 8.19, -8.17], ["Sc", 8.2, 8.2, -4.14], ["Sc", 8.21, 8.21, 0.03], ["Sc", 8.2, 8.21, 4.12], ["Sc", 8.14, 12.31, -8.18], ["Sc", 8.17, 12.35, -4.1], ["Sc", 8.21, 12.33, 0.03], ["Sc", 8.25, 12.32, 4.12], ["Sc", 8.16, 16.41, -4.06], ["Sc", 8.19, 16.43, 0.03], ["Sc", 12.32, 0.01, -0.02], ["Sc", 12.29, 4.05, -4.12], ["Sc", 12.34, 4.06, 0.01], ["Sc", 12.29, 8.21, -8.17], ["Sc", 12.28, 8.21, -4.14], ["Sc", 12.31, 8.22, 0.07], ["Sc", 12.34, 8.23, 4.14], ["Sc", 12.35, 12.3, -8.19], ["Sc", 12.3, 12.31, -4.08], ["Sc", 12.3, 12.31, 0.03], ["Sc", 12.31, 12.32, 4.13], ["Sc", 12.31, 16.41, -4.1], ["Sc", 12.28, 16.4, 0.06]]}, "run_times": ["relaxations with the learned potential PET-MAD, and not DFT, 5 runs (57 to 214 atoms): 26 to 47 s each on 4 vCPUs (AMD EPYC, Intel Xeon).", "PBEsol relaxation, in VASP, 4 runs (208 to 214 atoms): 497 to 6,031 s each on 32 vCPUs (AMD EPYC).", "r²SCAN single point with optical matrix elements, in VASP, 6 runs (208 to 214 atoms): 1,599 to 4,347 s each on 32 vCPUs (AMD EPYC).", "PBEsol single point with optical matrix elements, in VASP, 6 runs (208 to 214 atoms): 833 to 2,431 s each on 32 vCPUs (AMD EPYC, Intel Xeon).", "LDA single point with optical matrix elements, in VASP, 6 runs (208 to 214 atoms): 1,230 to 1,760 s each on 32 vCPUs (AMD EPYC, Intel Xeon)."]}